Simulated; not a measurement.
{"formula": "YTaPt2Sn2", "space_group": "Pmn2_1", "property": "relaxed structure and formation energy", "method": {"name": "r²SCAN", "program": "dft", "known_error": "On alloys and other crystals with few anions or none in our tests, it missed measured formation enthalpies by 0.05 eV per atom and volumes by 1.5% on average. Its competing phases and elements may have used any of our builds. Put on one zero, their energies agreed within 0.13 meV per atom in nine of ten, but about one magnetic run in fifty ended in another state."}, "notes": ["A learned potential took the relaxation's first steps, and DFT finished it. No distortion of lower symmetry was looked for, except any that an order of spins or orbitals brings, so the crystal may be unstable against one.", "The values with spin–orbit coupling rest on a further run, with no atom moved. All the others leave it out.", "The hull is built from a list of measured and predicted phases of these elements, in the same method. Most of those were relaxed by a learned potential and then loosely by DFT, which in a few left the potential's cell as it was.", "In our tests the cohesive energies of 22 transition metals missed by 0.4 eV per atom on average, and a compound carries its elements' errors in proportion.", "A label such as Pt1 counts that element's sites, in the structure's order.", "Our list of phases has no other structure of this formula, so none was compared.", "In an intermetallic compound, boride, carbide or silicide of a transition metal, the gap in r²SCAN can be too wide as well as too narrow.", "With spin–orbit coupling a gap in r²SCAN is usually too narrow, so it needn't be nearer the real one than the gap without."], "values": {"formation_energy_eV_per_atom": -0.916, "energy_above_hull_meV_per_atom": 0, "cohesive_energy_eV_per_atom": 5.91, "band_gap_eV": 0.84, "gap_is_direct": false, "least_direct_gap_eV": 1.02, "density_g_per_cm3": 11.33, "volume_Å3_per_atom": 21.92, "magnetic_order": "none", "formation_energy_with_spin_orbit_eV_per_atom": -0.913, "band_gap_with_spin_orbit_eV": 0.73, "least_direct_gap_with_spin_orbit_eV": 0.94, "dimensions_of_bonding": 3, "is_polar": true, "nearest_neighbours_Å": {"Ta–Pt": 2.55, "Pt–Sn": 2.66, "Y–Pt": 2.84}, "neighbours": {"Y": "4 Pt (2 at 2.84, 1 at 2.88 and 1 at 2.99 Å) and 6 Sn at 3.17 to 3.26 Å", "Ta": "4 Pt (1 at 2.55, 1 at 2.69 and 2 at 2.73 Å) and 6 Sn at 3.13 to 3.29 Å", "Pt1": "4 Sn (1 at 2.66 and 3 at 2.77 Å), 3 Ta (1 at 2.69 and 2 at 2.73 Å) and 1 Y at 2.99 Å", "Pt2": "1 Ta at 2.55 Å, 4 Sn (2 at 2.74, 1 at 2.76 and 1 at 3.01 Å) and 3 Y (2 at 2.84 and 1 at 2.88 Å)", "Sn1": "4 Pt (2 at 2.74, 1 at 2.77 and 1 at 3.01 Å), 4 Y (1 at 3.17, 2 at 3.21 and 1 at 3.26 Å) and 2 Ta at 3.19 Å", "Sn2": "4 Pt (1 at 2.66, 1 at 2.76 and 2 at 2.77 Å), 4 Ta (1 at 3.13, 2 at 3.18 and 1 at 3.29 Å) and 2 Y at 3.22 Å"}, "lowest_mixture_of_other_formulas": [{"formula": "YPtSn", "space_group": "P-62m", "share_of_atoms": 0.496, "formation_energy_eV_per_atom": -1.183, "structure_is_by_analogy": true}, {"formula": "Ta4Pt5Sn5", "space_group": "I-4", "share_of_atoms": 0.45, "formation_energy_eV_per_atom": -0.567, "structure_is_from": "OQMD"}, {"formula": "Ta13Pt3", "space_group": "Pmmm", "share_of_atoms": 0.038, "formation_energy_eV_per_atom": -0.381, "structure_is_from": "our own calculations"}, {"formula": "YTa6Sn6", "space_group": "P6/mmm", "share_of_atoms": 0.015, "formation_energy_eV_per_atom": -0.236, "structure_is_by_analogy": true}], "energy_above_that_mixture_meV_per_atom": -55}, "structure": {"cell": {"a": 4.513, "b": 9.075, "c": 6.421}, "sites": [["Y", "2a", 0, 0.1226, 0], ["Ta", "2a", 0, 0.6216, 0.0079], ["Pt", "2a", 0, 0.391, 0.2704], ["Pt", "2a", 0, 0.8526, 0.2345], ["Sn", "2a", 0, 0.1294, 0.4931], ["Sn", "2a", 0, 0.6254, 0.5202]], "relaxed_in": "r²SCAN", "before_relaxation": {"source": "a calculated one from the Open Quantum Materials Database", "space_group": "Pmn2_1", "cell": {"a": 4.529, "b": 9.091, "c": 6.437}, "sites": [["Y", "2a", 0, 0.1237, 0], ["Ta", "2a", 0, 0.6222, 0.0069], ["Pt", "2a", 0, 0.3904, 0.2698], ["Pt", "2a", 0, 0.8544, 0.2351], ["Sn", "2a", 0, 0.1276, 0.4925], ["Sn", "2a", 0, 0.6255, 0.5198]]}}, "notes_on_the_results": {"notes": ["The formation energy is relative to hcp Y (ferromagnetic in r²SCAN, unlike the real metal; the moments lower that metal by about 40 meV per Y atom), bcc Ta, fcc Pt and grey Sn.", "The relaxed crystal is itself among the listed phases, one from OQMD.", "No moments survive from a start with parallel spins.", "The band gap is indirect, from the zone-boundary point k = (0, 0.5, 0) to the zone-boundary point k = (0.5, 0, 0). The least direct gap lies at Γ. Here k is in the reciprocal axes of the conventional cell."]}, "run_times": {"relaxation_and_ground_state": ["The learned potential PET-MAD, first guess at the structure, which DFT may not use (12 atoms): 9 s on 4 vCPUs (AMD EPYC).", "r²SCAN single point, 4 runs (12 atoms): from 13 s (48 k-points) to 28 s (140 k-points) on 4 vCPUs (AMD EPYC), summing to 97 s.", "r²SCAN relaxation (12 atoms, 36 k-points, 5 steps): 18 s on 4 vCPUs (AMD EPYC).", "r²SCAN relaxation (12 atoms, 80 k-points, 2 steps): 13 s on 16 vCPUs (Intel Xeon).", "r²SCAN single point with band energies (12 atoms, 96 k-points, bands at 115 k-points): 17 s on 16 vCPUs (AMD EPYC).", "r²SCAN single point with band energies (12 atoms, 96 k-points, bands at 20 k-points): 26 s on 4 vCPUs (AMD EPYC).", "r²SCAN+SOC single point with band energies, 2 runs (12 atoms, 48 k-points): 20 s (bands at 13 k-points) and 25 s (with a search for the band edges over many further k-points) on 16 vCPUs (AMD EPYC).", "Together these used 30 vCPU-minutes."]}}